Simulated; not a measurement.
{"formula": "Sc2RuAu", "space_group": "P4/mmm", "property": "orbital make-up of the electronic states", "method": {"name": "r²SCAN, with Löwdin's projections of the states", "program": "our DFT code", "known_error": "In our tests on 61 crystals, our DFT code and VASP agreed within 0.05 eV on a centre and 1 point on a share nine times in ten, but another choice of orbitals often changes a share by 10 to 60% of itself, and typically moves a centre by 0.1 eV, or by 0.3 for an early metal's d and 0.7 for a metal's p."}, "notes": ["Our DFT code projects the states on free atoms' orbitals, made orthogonal by Löwdin's method, and our own script averages over energy, so counts and shares are approximate.", "A shell's centre is the mean energy of the middle 80% of its filled states, over all its element's atoms, and its marks are the means around their 10% and 90% points. Its count includes its share of the bonds, so a formally empty shell has one too.", "Energies are from the Fermi level, and states are counted down to −12 eV, or −17 for Sc 3d. A shell may have gaps between its marks, so its centre is a mean and needn't be a level. Weight in a distant band can pull a mark far out, and the centre too.", "Densities of states are of both spins, and are converged to about 5%, except beside narrow peaks and in dips. Those at the Fermi level are averaged over about 0.1 eV, so beside a steep edge they take in its tail.", "The rest of the states lies in shells that aren't named, such as most elements' outer s, or in no orbital, as between the atoms. Most metals' empty p shells aren't projected on, so their neighbours' counts and shares take in part of that weight.", "The d shell of Sc is wide enough to take in part of the neighbours' states, so its weight in the filled states and at the Fermi level can be too high.", "These states are calculated without spin–orbit coupling, which would split Au 5d."], "caution": "The crystal's structure or ground state is in some doubt; see the notes after the results.", "values": {"filled_shells": {"Sc 3d": {"electrons_per_atom": 1.8, "centre_eV": -2.36, "lower_mark_eV": -5.7, "upper_mark_eV": -0.5}, "Ru 4d": {"electrons_per_atom": 7.6, "centre_eV": -2.0, "lower_mark_eV": -3.3, "upper_mark_eV": -1.2}, "Au 5d": {"electrons_per_atom": 9.5, "centre_eV": -5.63, "lower_mark_eV": -6.1, "upper_mark_eV": -4.6}}, "states_at_the_fermi_level_per_eV_per_atom": 0.52, "mean_states_per_eV_per_atom_in_ranges_from_the_fermi_level": {"−1.5 to 0 eV": 0.63, "−0.3 to 0 eV": 0.5, "0 to 0.3 eV": 0.51, "0 to 1.5 eV": 0.78}, "shares_at_the_fermi_level_percent": {"Sc 3d": 43, "Ru 4d": 22, "Au 5d": 7, "the rest": 28}, "states_at_the_fermi_level_per_eV_per_atom_of_its_element": {"Sc 3d": 0.44, "Ru 4d": 0.44, "Au 5d": 0.15}}, "structure": {"cell": {"a": 4.59, "c": 3.357}, "sites": [["Sc", "2e", 0, 0.5, 0.5], ["Ru", "1a", 0, 0, 0], ["Au", "1c", 0.5, 0.5, 0]], "relaxed_in": "r²SCAN", "starting_structure": "a calculated one from the Alexandria database"}, "ground_state": {"method": "r²SCAN", "program": "our DFT code", "energy_above_hull_meV_per_atom": 71, "magnetic_order": "none"}, "notes_on_the_results": {"notes": ["Within 1.5 eV of the Fermi level the density of states, per eV and atom and averaged over about 0.1 eV, is highest (1.49) at the lower end of that range. Within 1.5 eV of the Fermi level it is lowest (0.35) at −0.45 eV.", "The remaining notes are on the crystal's structure and ground state.", "The crystal lies 71 meV per atom above another structure of this formula, one from Alexandria in space group P4/mmm too but with its atoms arranged differently."]}, "run_times": {"this_property": ["Our DFT code, r²SCAN single point with density of states (4 atoms, 704 k-points, 3,920-point k-mesh for the density of states): 40 s on 4 vCPUs (Intel Xeon)."]}}